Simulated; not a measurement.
{"formula": "Fr3Pu2Cl8", "space_group": "P-1", "property": "refractive index and optical absorption", "method": {"name": "r²SCAN+rVV10 by independent particles, moved to HSE06's gap, without excitons, local fields, phonons or spin–orbit coupling", "program": "dft", "known_error": "We have no test on magnets, and in our tests on 54 other crystals with direct gaps over 1.2 eV, it missed the refractive index measured below the gap by 3% on average."}, "notes": ["Spin–orbit coupling, which is left out, splits a partly filled f shell, and may change the gap and this spectrum markedly.", "The onsets share the error of HSE06's gap. We have no test on such magnets, and in our tests on four magnetic dioxides of actinides HSE06 missed the measured gap by 0.3 eV on average.", "Coordinates of k are in the reciprocal axes of the conventional cell.", "The remaining notes are on the crystal's structure and ground state.", "Nearly all the compounds of Fr from which the hull is built are copies of like elements' compounds, so a missing competing phase is likelier than usual.", "A partly filled 5f shell has several states in r²SCAN, and a calculation can end in one that is up to 0.1 eV per atom above the lowest, with another gap and another ranking of the magnetic orders.", "r²SCAN puts the filled 5f levels of plutonium too high and the empty ones too low, so the real gap may be much wider than r²SCAN's, as it was by 1.5 to 2 eV in our tests of three dioxides.", "r²SCAN+rVV10 can choose the wrong magnetic order, or give one to a crystal that really has none."], "caution": "Some of these results are doubtful; see the notes after them.", "values": {"refractive_index_at_long_wavelengths": 2.14, "electronic_permittivity": 4.82, "refractive_index_at_589_nm": 1.8, "refractive_index_at_589_nm_by_polarisation": {"at 32° from a": 1.69, "nearly perpendicular to the ac plane": 1.83, "at 32° from c": 1.88}, "birefringence_at_long_wavelengths": 1.077, "birefringence_at_589_nm": 0.185, "abbe_number": null, "onset_of_direct_absorption_at_1_per_μm_eV": 0.59, "onset_above_band_gap_eV": 0.01, "onset_of_direct_absorption_at_10_per_μm_eV": 0.67, "direct_absorption_at_589_nm_per_μm": 0.92, "efficiency_of_an_ideal_solar_cell_0.5_μm_thick_by_direct_absorption_percent": 8.7}, "structure": {"cell": {"a": 7.174, "b": 7.288, "c": 10.239, "alpha": 113.41, "beta": 90.37, "gamma": 105.54}, "sites": [["Fr", "1a", 0, 0, 0], ["Fr", "2i", 0.3953, 0.7555, 0.1755], ["Pu", "2i", 0.2539, 0.494, 0.6118], ["Cl", "2i", 0.0257, 0.7605, 0.6317], ["Cl", "2i", 0.1101, 0.352, 0.8164], ["Cl", "2i", 0.4937, 0.2441, 0.4976], ["Cl", "2i", 0.5294, 0.7533, 0.8481]], "relaxed_in": "r²SCAN+rVV10", "starting_structure": "a guess, made by putting other elements into another crystal's structure, with its cell estimated from like compounds, by learned potentials and a fit to DFT's volumes"}, "ground_state": {"method": "r²SCAN+rVV10", "program": "dft", "energy_above_hull_meV_per_atom": 33, "magnetic_order": "ferromagnetic", "kind_of_order_is_decided_in_this_method": false}, "notes_on_the_results": {"notes": ["Every transition is moved up by 0.35 eV, which makes the least direct gap 0.59 eV, as in HSE06. That is also its band gap, to within 0.02 eV.", "The transition across r²SCAN+rVV10's least direct gap, at the zone-boundary point k = (0.5, −0.5, 0), is weak: its Kane energy 2|p|²/m is 0.03 eV, as a mean over polarisations. No transition at that point up to 3.0 eV higher has a mean Kane energy of 1 eV. But absorption is strong just above that gap, so the transition across the least direct gap doesn't describe the edge.", "Some polarisation reaches 1 per μm at 0.59 eV, but from 1.84 to 2.04 eV none does, and only at 2.53 eV do they all. The first polarisation lies at 26° from a and the last at 48° from a, 63° apart. In between, the strongest absorption falls back to 0.00 per μm, at 0.78 eV.", "Up to 8 eV, the mean ε₂, smoothed by 0.1 eV, has peaks of 5.9 at 0.6 eV and 0.90 at 3.1 eV.", "Light of 589 nm lies above the direct gap, so the index there is the real part of a complex one, which we haven't tested and which can change fast with the wavelength. The mean index rises by 0.1161 from 656 to 486 nm, for an Abbe number of 6.9, which doesn't count, since the crystal absorbs at or near those wavelengths.", "The mean indices, the absorption, its onsets and the efficiency are from n and k averaged over the three principal polarisations, whose permittivities are the eigenvalues of the complex tensor. The electronic permittivity is the mean of those eigenvalues in the static limit, and so needn't be the mean index squared. At 589 nm the three polarisations have indices of 1.71, 1.84 and 1.86, and coefficients 4πk/λ of 1.3, 0.12 and 1.3 per μm. The principal polarisations aren't all linear here, so their indices differ from those of linear ones, which give the birefringence. The onsets that are given for single polarisations are for linear ones, which needn't be these. Where the polarisations differ much, a real film or powder can be far from their mean, depending on its grains' size and orientation.", "Sunlight (AM1.5G) offers 63.4 mA/cm² above the band gap of 0.58 eV, of which a film 500 nm thick on a mirror, with no reflection at its front, absorbs 32.4. With only the radiative loss of a perfect absorber with that gap, a film's efficiency would be 8.7%. That is as uncertain as the absorption near the edge.", "At photon energies where a polarisation has a negative ε₁ and an ε₂ under 0.05, it reflects light and hardly absorbs it, so its k counts as zero in the absorption, the onsets and the efficiency. That holds for a uniform film, and for these smeared lines, which have no far tails. Lines with tails could absorb much of that light, and so could a film of very fine grains, unless all three ε₁ are negative. Counting that k would raise the efficiency from 8.7 to 9.8%. Part of the solar current comes from photon energies at which a polarisation has a negative ε₁, and a flat face would reflect over 90% of its light. Leaving those k out would lower the efficiency from 8.7 to 7.5%.", "The shift exceeds the gap that it corrects, so the strength of the absorption near the edge is uncertain. Where that absorption is strong, the index is uncertain too, even at long wavelengths. In a magnet one shift for all transitions is crude, and those within an ion's own shell, which colour many such crystals, are missing. With Pu, spin–orbit coupling could lower the edge by anything from almost nothing to about 1.2 eV, and no value from this spectrum is corrected for that. If p, d or f levels of Pu form a band edge, spin–orbit coupling mixes them, which can brighten a weak or forbidden transition, though not one that parity forbids, and can shrink the spread between polarisations. r²SCAN+rVV10 misplaces the f levels of Pu, so the transitions from or to them are unreliable.", "The remaining notes are on the crystal's structure and ground state.", "The crystal's relaxation moved far from the starting structure.", "The ground state's moments on plutonium are the spins alone, without the orbital moments that spin–orbit coupling brings. The real moments on plutonium, and their order, may be quite different, or they may vanish.", "The magnetic order is undecided, since the lowest states are too close to rank with confidence."]}, "run_times": {"this_property": ["HSE06 single point with band energies, 3 runs (13 atoms, 18 k-points, spin-polarised): from 12 min (bands at 6 k-points) to 17 min (bands at 7 k-points) on 32 vCPUs (Intel Xeon), summing to 43 min.", "PBEsol+U single point, 2 runs (13 atoms, 8 k-points, spin-polarised): 24 to 83 s each on 4 vCPUs (Intel Xeon).", "PBEsol+U search for the lowest filling of the orbitals (13 atoms, 8 k-points, spin-polarised, light settings): 1.9 min on 4 vCPUs (Intel Xeon).", "r²SCAN+rVV10 single point with independent-particle optics, 2 runs (13 atoms, 112 k-points, spin-polarised): 3.1 min (1 k-point for the optics, 42 empty bands) and 35 min (104 empty bands, k·p interpolation between the k-points) on 16 vCPUs.", "Together these used 34 vCPU-hours."]}}